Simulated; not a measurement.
{"formula": "Ba(NH3)2(BH4)2", "space_group": "Pnc2", "property": "effective masses", "method": {"name": "r²SCAN+rVV10 without spin–orbit coupling or phonons, as the bare bands' conductivity masses, averaged over each edge's carriers at 300 K", "program": "The DFT code and BoltzTraP2 26.3.1", "known_error": "In our tests against HSE06 with spin–orbit coupling, r²SCAN's mean masses were 8% off for the electrons of 12 semiconductors and 13% off for the holes of nine, which were mostly too light."}, "notes": ["The layers lie in the bc plane.", "A carrier's mass is the harmonic mean over directions.", "The distance to the next band is the least at one k-point, among the states within 0.1 eV of the edge.", "Values are capped at 50 mₑ. A heavier mass is only rough, and the interpolation's noise can make it far too light.", "The remaining notes are on the crystal's structure and ground state.", "The gap in r²SCAN+rVV10 is typically 20 to 30% too narrow, by our tests."], "structure": {"cell": {"a": 6.652, "b": 6.598, "c": 8.256}, "sites": [["Ba", "2a", 0, 0, 0.0142], ["B", "4c", 0.2265, 0.2538, 0.2597], ["N", "4c", 0.3136, 0.6999, 0.0123], ["H", "4c", 0.1187, 0.1458, 0.6699], ["H", "4c", 0.1164, 0.1536, 0.3486], ["H", "4c", 0.2667, 0.5661, 0.964], ["H", "4c", 0.333, 0.1393, 0.1818], ["H", "4c", 0.3293, 0.1305, 0.8404], ["H", "4c", 0.3646, 0.6649, 0.125], ["H", "4c", 0.4387, 0.7596, 0.449]], "relaxed_in": "r²SCAN+rVV10", "starting_structure": "a measured one from the Crystallography Open Database"}, "values": {"electron_mass_mₑ": 0.65, "electron_masses_by_direction_mₑ": {"along b": 0.59, "along a": 0.67, "along c": 0.69}, "electron_mass_within_layers_mₑ": 0.64, "electron_density_of_states_mass_mₑ": 0.63, "effective_density_of_conduction_states_at_300_K_per_cm3": 1.3e+19, "conduction_bottom_at": "Γ", "distance_to_the_next_conduction_band_eV": 0.37, "hole_mass_mₑ": 2.4, "hole_masses_by_direction_mₑ": {"along a": 1.6, "along b": 1.7, "along c": "over 50"}, "hole_mass_within_layers_mₑ": 3.3, "hole_density_of_states_mass_mₑ": 7.3, "effective_density_of_valence_states_at_300_K_per_cm3": 4.9e+20, "valence_top_at": "Γ", "distance_to_the_next_valence_band_eV": 0.0}, "ground_state": {"method": "r²SCAN+rVV10", "program": "dft", "energy_above_hull_meV_per_atom": 2, "magnetic_order": "none"}, "notes_on_the_results": {"notes": ["Holes, whose edge lies at Γ: 1.57 mₑ along a, 1.68 along b and 190 along c, with a harmonic mean of 2.42. Within the layers the mass runs from 1.68 mₑ along b to 190 along c, with a harmonic mean of 3.34, or 3.26 with the heavier counted as 50. Their density-of-states mass, with all bands and valleys, is 7.26 mₑ. Two bands meet at the edge.", "The remaining notes are on the crystal's structure and ground state.", "Its volume ends 9% smaller than in the measured structure from which it began. The calculation leaves out thermal and zero-point expansion."]}, "run_times": {"this_property": ["r²SCAN+rVV10 single point with band energies, 6 runs (38 atoms, 36 k-points): from 9 s (bands at 36 k-points) to 37 s (bands at 320 k-points) on 16 vCPUs (AMD EPYC), summing to 2.3 min.", "BoltzTraP2, band interpolation and Boltzmann transport (38 atoms, 6 bands, 672 irreducible k-points): 15 s on 4 vCPUs (AMD EPYC).", "Together these used 38 vCPU-minutes."]}}